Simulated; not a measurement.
{"formula": "LiBaSbS3", "space_group": "Pbam", "property": "effective masses", "method": {"name": "r²SCAN+rVV10 without spin–orbit coupling or phonons, as the bare bands' conductivity masses, averaged over each edge's carriers at 300 K", "program": "The DFT code and BoltzTraP2 26.3.1", "known_error": "In our tests against HSE06 with spin–orbit coupling, r²SCAN's mean masses were 8% off for the electrons of 12 semiconductors and 13% off for the holes of nine, which were mostly too light."}, "notes": ["A carrier's mass is the harmonic mean over directions.", "The distance to the next band is the least at one k-point, among the states within 0.1 eV of the edge.", "Coordinates of k are in the reciprocal axes of the conventional cell.", "The remaining notes are on the crystal's structure and ground state.", "The gap in r²SCAN+rVV10 is typically 20 to 30% too narrow, by our tests."], "structure": {"cell": {"a": 11.675, "b": 12.204, "c": 8.768}, "sites": [["Li", "8i", 0.2347, 0.1873, 0.245], ["Ba", "4g", 0.0057, 0.3331, 0], ["Ba", "4h", 0.1736, 0.9796, 0.5], ["Sb", "4g", 0.1995, 0.9655, 0], ["Sb", "4h", 0.0016, 0.2873, 0.5], ["S", "4g", 0.236, 0.7683, 0], ["S", "4h", 0.2084, 0.7254, 0.5], ["S", "8i", 0.0259, 0.1568, 0.2906], ["S", "8i", 0.1656, 0.5066, 0.205]], "relaxed_in": "r²SCAN+rVV10", "starting_structure": "a measured one from the Crystallography Open Database"}, "values": {"electron_mass_mₑ": 0.5, "electron_masses_by_direction_mₑ": {"along b": 0.36, "along c": 0.51, "along a": 0.79}, "electron_density_of_states_mass_mₑ": 0.8, "effective_density_of_conduction_states_at_300_K_per_cm3": 1.8e+19, "conduction_bottom_at": "near k = (0.17, 0, 0)", "distance_to_the_next_conduction_band_eV": 0.0, "hole_mass_mₑ": 1.8, "hole_masses_by_direction_mₑ": {"along b": 1.2, "along a": 1.4, "along c": 9.2}, "hole_density_of_states_mass_mₑ": 2.2, "effective_density_of_valence_states_at_300_K_per_cm3": 8e+19, "valence_top_at": "zone-boundary point k = (0, 0, 0.5)", "distance_to_the_next_valence_band_eV": 0.03}, "ground_state": {"method": "r²SCAN+rVV10", "program": "dft", "energy_above_hull_meV_per_atom": 0, "magnetic_order": "none"}, "run_times": {"this_property": ["r²SCAN+rVV10 single point with band energies, 7 runs (48 atoms, 12 k-points): from 17 s (bands at 2 k-points) to 2.8 min (bands at 320 k-points) on 16 vCPUs, summing to 11 min.", "BoltzTraP2, band interpolation and Boltzmann transport (48 atoms, 13 bands, 538 irreducible k-points): 6 s on 4 vCPUs (Intel Xeon).", "Together these used 2.9 vCPU-hours."]}}